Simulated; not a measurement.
{"material": "amorphous Si₈₆Mg₁₄ oxynitride with 66% N", "family": "silicate glasses and oxynitrides", "design": {"base": "Si", "second": "Mg", "second_percent": 14, "third": null, "third_percent": 0, "fourth": null, "fourth_percent": 0, "nitrogen": 66}, "nominal_atomic_percent": {"Mg": 5.84, "N": 38.48, "O": 19.82, "Si": 35.86}, "method": "One cell of this glass, which learned potentials quenched from the melt and DFT then relaxed. One cell's values scatter about the glass's. Springs kept the hot anions from pairing. So fast a quench leaves more disorder than a real glass has, and the composition may really crystallise or unmix. VASP then calculated the cells in r²SCAN+rVV10 at one k-point, without spin. A cell counts as relaxed if no force is over 0.15 eV/Å. A learned potential proposes how the ions follow a strain or a field, and directions in which it slides are pinned. That can leave one cell's modulus a fifth too high. The moduli are Voigt's averages, an upper bound. Neighbours are counted within 1.32 times the cation's usual distance to its three nearest anions, and their means are over the cations. The mean bond length averages each kind of bond's median. The formation energy is from the elements' crystals and molecules, whose runs had their own cutoff and k-meshes, with no correction. The electrons' responses are plain r²SCAN's. The spectrum is of independent electrons on a finer mesh, with the empty bands raised by HSE06's shift. Tauc's line is fitted where α is 30,000 to 200,000 per cm, and no gap is given where it ends well below the cells' lowest transitions. The index is at 633 nm, from ε∞ in a finite field, with that spectrum's dispersion.", "check_against_measurements": {"summary": "Against measurements on dense films and bulk glasses of oxides and oxynitrides, this method's mean error, and its root-mean-square error in a change, were: density 1% low and 5% (45 cases); Young's modulus 18% low and 21% (29 cases); index 1% high and 3% (34 cases); dielectric constant κ 3% low and 37% (76 cases); Tauc gap 13% low and 23% (31 cases, and 1 with no value). Over amorphous materials of all sorts, they were 1% high and 2% for 50 bond lengths, and 1% high and 13% for 53 coordination numbers. No formation energy or thermal conductivity was compared.", "properties": {"density": {"bar": "met", "least_change_taken_as_resolved": "12%"}, "Young's modulus": {"bar": "missed, with an error in a change of 21% (23% among films), against a bar of 11% and 64% for predicting no change", "least_change_taken_as_resolved": "26%"}, "refractive index": {"bar": "missed, with an error in a change of 4.1% among films, against a bar of 3.5% and 19% for predicting no change", "least_change_taken_as_resolved": "7%"}, "dielectric constant κ": {"bar": "missed, with an error in a change of 37% (45% among films), against a bar of 15% and 90% for predicting no change", "least_change_taken_as_resolved": "45%"}, "Tauc gap": {"bar": "missed, with an error in a change of 23%, against a bar of 9% and 39% for predicting no change", "least_change_taken_as_resolved": "26%"}, "mean bond length": {"bar": "missed, with an error in a change of 2.7% among films, against a bar of 2% and 22% for predicting no change", "least_change_taken_as_resolved": "4%"}, "mean coordination number": {"bar": "missed, with an error in a change of 13% (15% among films), against a bar of 10% and 69% for predicting no change", "least_change_taken_as_resolved": "17%"}}}, "atoms_in_the_cell": {"Mg": 6, "N": 38, "O": 19, "Si": 35}, "density_g_per_cm3": 2.97, "youngs_modulus_gpa": 186.565, "mean_coordination": 4.171, "mean_bond_length_angstrom": 1.787, "formation_energy_ev_per_atom": -1.66, "bulk_modulus_gpa": 127.349, "shear_modulus_gpa": 74.279, "failures": [], "structure_from_the_learned_potential": {"cubic_cell_side_angstrom": 10.351, "positions_angstrom": {"Mg": [[8.506, 7.707, 2.41], [9.519, 0.146, 7.663], [1.576, 5.996, 5.783], [4.294, 9.733, 7.766], [3.652, 6.824, 9.98], [2.767, 4.342, 8.494]], "N": [[1.126, 2.272, 8.276], [2.3, 8.091, 1.511], [1.776, 0.672, 0.438], [4.368, 8.518, 3.329], [10.188, 2.864, 5.299], [6.51, 5.97, 6.963], [0.909, 2.965, 0.735], [8.886, 3.912, 8.07], [6.302, 0.451, 10.228], [5.015, 2.46, 5.228], [3.951, 2.492, 0.944], [1.084, 5.381, 2.078], [2.384, 6.683, 4.021], [5.655, 7.909, 0.541], [8.114, 9.089, 9.972], [9.892, 10.347, 5.501], [6.105, 3.393, 7.779], [5.951, 8.625, 8.184], [9.461, 6.538, 8.869], [5.024, 5.189, 4.704], [9.95, 7.545, 1.032], [1.077, 4.821, 7.5], [2.205, 1.451, 5.617], [9.4, 1.128, 9.499], [9.131, 4.089, 2.945], [3.942, 1.364, 7.851], [7.662, 3.973, 5.494], [1.609, 9.317, 4.099], [7.743, 1.33, 4.086], [4.192, 10.046, 1.154], [1.707, 6.209, 9.857], [8.178, 1.563, 6.851], [1.454, 7.362, 7.306], [2.308, 4.114, 4.648], [8.97, 4.468, 0.523], [6.912, 5.549, 9.546], [6.362, 3.632, 1.775], [1.748, 10.094, 7.273]], "O": [[3.609, 9.329, 5.81], [8.265, 7.863, 6.545], [3.537, 4.382, 2.524], [3.677, 3.737, 6.793], [5.596, 1.216, 2.648], [1.806, 2.022, 3.032], [8.209, 1.126, 1.455], [6.885, 9.288, 2.501], [4.345, 5.48, 8.663], [0.166, 8.99, 9.025], [5.802, 7.976, 5.62], [4.777, 5.524, 0.828], [7.531, 6.375, 4.487], [7.323, 6.131, 1.819], [2.87, 8.859, 9.338], [9.812, 5.611, 5.344], [9.604, 7.844, 4.234], [9.36, 9.796, 2.883], [5.728, 0.021, 4.932]], "Si": [[6.233, 6.254, 0.593], [7.951, 0.278, 2.772], [4.051, 3.969, 5.137], [0.099, 3.485, 7.477], [10.243, 9.382, 4.206], [9.147, 4.165, 4.663], [2.307, 1.383, 7.37], [2.341, 5.213, 3.248], [0.542, 1.686, 9.93], [6.631, 7.667, 6.977], [9.446, 7.997, 9.862], [4.909, 9.014, 4.85], [1.563, 8.722, 8.204], [2.116, 10.081, 5.552], [6.517, 5.314, 5.336], [4.763, 3.975, 1.557], [2.25, 2.083, 1.421], [8.101, 0.502, 10.311], [5.985, 1.463, 4.237], [7.672, 3.143, 7.078], [0.78, 6.23, 8.409], [6.423, 9.06, 9.732], [4.82, 2.524, 7.0], [2.67, 9.553, 0.565], [1.529, 2.583, 4.572], [1.107, 6.788, 1.018], [5.278, 8.918, 1.946], [2.638, 8.118, 3.249], [10.314, 4.18, 1.545], [7.805, 4.42, 1.836], [8.912, 1.361, 5.37], [5.102, 1.151, 1.036], [8.596, 5.119, 9.331], [8.811, 6.934, 5.318], [5.857, 5.083, 8.242]]}}, "structure_relaxed_by_dft": {"cubic_cell_side_angstrom": 10.319, "positions_angstrom": {"Mg": [[8.479, 7.678, 2.422], [9.413, 0.072, 7.645], [1.583, 5.966, 5.77], [4.263, 9.689, 7.737], [3.636, 6.82, 9.948], [2.748, 4.332, 8.5]], "N": [[1.137, 2.274, 8.256], [2.298, 8.059, 1.501], [1.762, 0.665, 0.427], [4.361, 8.498, 3.313], [10.15, 2.85, 5.312], [6.49, 5.956, 6.941], [0.896, 2.954, 0.73], [8.859, 3.891, 8.042], [6.284, 0.458, 10.193], [5.0, 2.458, 5.219], [3.93, 2.49, 0.922], [1.072, 5.365, 2.082], [2.385, 6.666, 4.017], [5.643, 7.894, 0.533], [8.094, 9.077, 9.899], [9.852, 10.306, 5.498], [6.081, 3.386, 7.772], [5.923, 8.605, 8.142], [9.43, 6.519, 8.836], [4.995, 5.184, 4.677], [9.912, 7.528, 1.032], [1.074, 4.802, 7.468], [2.208, 1.449, 5.603], [9.36, 1.14, 9.434], [9.098, 4.077, 2.943], [3.942, 1.35, 7.849], [7.629, 3.957, 5.485], [1.615, 9.302, 4.078], [7.723, 1.335, 4.067], [4.176, 10.02, 1.145], [1.699, 6.174, 9.828], [8.104, 1.529, 6.834], [1.449, 7.339, 7.269], [2.289, 4.104, 4.645], [8.939, 4.459, 0.523], [6.886, 5.53, 9.522], [6.33, 3.616, 1.764], [1.769, 10.056, 7.244]], "O": [[3.613, 9.271, 5.794], [8.263, 7.854, 6.533], [3.505, 4.339, 2.522], [3.653, 3.723, 6.786], [5.577, 1.206, 2.635], [1.786, 2.009, 3.026], [8.2, 1.14, 1.44], [6.884, 9.256, 2.481], [4.323, 5.473, 8.641], [0.177, 8.966, 9.0], [5.826, 7.944, 5.573], [4.742, 5.523, 0.843], [7.531, 6.35, 4.469], [7.294, 6.112, 1.827], [2.869, 8.82, 9.307], [9.799, 5.583, 5.329], [9.597, 7.82, 4.22], [9.348, 9.775, 2.865], [5.719, 0.023, 4.919]], "Si": [[6.208, 6.237, 0.596], [7.937, 0.288, 2.755], [4.033, 3.957, 5.129], [0.102, 3.466, 7.448], [10.222, 9.363, 4.192], [9.111, 4.146, 4.659], [2.311, 1.379, 7.358], [2.332, 5.2, 3.245], [0.534, 1.678, 9.884], [6.622, 7.649, 6.95], [9.417, 7.973, 9.827], [4.911, 8.979, 4.829], [1.564, 8.695, 8.17], [2.132, 10.049, 5.532], [6.491, 5.302, 5.315], [4.732, 3.967, 1.547], [2.232, 2.073, 1.412], [8.076, 0.518, 10.265], [5.97, 1.467, 4.223], [7.638, 3.121, 7.069], [0.777, 6.209, 8.373], [6.401, 9.041, 9.686], [4.807, 2.511, 6.996], [2.659, 9.52, 0.563], [1.519, 2.573, 4.567], [1.096, 6.762, 1.018], [5.268, 8.903, 1.935], [2.636, 8.094, 3.238], [10.278, 4.165, 1.542], [7.776, 4.402, 1.83], [8.87, 1.346, 5.369], [5.082, 1.162, 1.021], [8.568, 5.098, 9.294], [8.808, 6.914, 5.307], [5.833, 5.071, 8.218]]}}, "run_times": ["melt and quench on the learned potential PET-MAD-S 1.6 (with VASP's single points, to correct its pressure), 6 runs (98 to 103 atoms): 6,668 to 7,088 s each on 4 vCPUs (AMD EPYC).", "r²SCAN+rVV10 relaxation in VASP, 6 runs (98 to 103 atoms): 164 to 511 s each on 16 vCPUs (AMD EPYC, Intel Xeon).", "r²SCAN response to a field in VASP, 4 runs (98 to 101 atoms): 698 to 1,224 s each on 16 vCPUs (AMD EPYC, Intel Xeon).", "r²SCAN+rVV10 force constants in VASP, 4 runs (98 to 101 atoms): 431 to 629 s each on 16 vCPUs (AMD EPYC, Intel Xeon).", "r²SCAN+rVV10 elastic constants in VASP, 6 runs (98 to 103 atoms): 603 to 1,302 s each on 16 vCPUs (AMD EPYC).", "HSE06 levels in VASP, 4 runs (98 to 101 atoms): 104 to 166 s each on 16 vCPUs (AMD EPYC, Intel Xeon).", "r²SCAN optical spectrum in VASP, 4 runs (98 to 101 atoms): 480 to 856 s each on 16 vCPUs (AMD EPYC)."]}